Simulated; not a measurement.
{"formula": "YSc3Fe", "space_group": "Pm-3m", "property": "plasma frequency and Fermi velocity", "method": {"name": "r²SCAN", "program": "The DFT code and BoltzTraP2 26.3.1", "known_error": "In our tests on 28 metals, its plasma frequencies missed the measured ones by 13% in the median and were mostly too high, most of all in the magnets Fe and FeSn, at 1.7 and 2.6 times the measured."}, "notes": ["BoltzTraP2 interpolated the bands from 1015 irreducible k-points. The sums over the Fermi surface are at 300 K, without spin–orbit coupling. The plasma frequency is Drude's, unscreened. All electrons are taken to have one mean free path λ, which isn't calculated. Correlations that make electrons heavier are left out.", "These are the figures of the magnetic order that is given, and can change much with that order.", "The remaining notes are on the crystal's structure and ground state.", "r²SCAN puts the magnetic metals Cr, Fe and Co too low in energy beside many of their compounds, so one that has been made can seem unstable, most of all where that element is among its competing phases.", "r²SCAN can give a metal moments that are too large, or that the real one lacks, and can choose the wrong order."], "structure": {"cell": {"a": 4.942}, "sites": [["Y", "1a", 0, 0, 0], ["Sc", "3c", 0, 0.5, 0.5], ["Fe", "1b", 0.5, 0.5, 0.5]], "relaxed_in": "r²SCAN", "starting_structure": "a calculated one from the Alexandria database"}, "values": {"plasma_frequency_eV": 3.34, "rms_fermi_velocity_1e5_m_per_s": 3.19, "resistivity_times_mean_free_path_1e-16_ohm_m2": 14.7, "spin_polarisation_of_current_percent": 12}, "ground_state": {"method": "r²SCAN", "program": "dft", "energy_above_hull_meV_per_atom": 168, "magnetic_order": "ferrimagnetic"}, "notes_on_the_results": {"notes": ["The mean plasma frequency is 2.50 eV for the majority spin and 2.22 eV for the minority spin, which add in squares. In these sums the two spins have 0.54 and 0.47 states per eV and atom, with root-mean-square velocities of 3.25 and 3.12 × 10⁵ m/s. With one relaxation time, the current's spin polarisation is 12%, in favour of the majority spin."]}, "run_times": {"this_property": ["r²SCAN single point with band energies, 2 runs (5 atoms, 1,024 k-points, spin-polarised): 11 s (bands at 40 k-points) and 13 s (bands at 84 k-points) on 4 vCPUs (AMD EPYC).", "r²SCAN single point with band energies, 7 runs (5 atoms, 1,024 k-points, spin-polarised): from 10 s to 36 s (both of those: bands at 320 k-points) on 16 vCPUs, summing to 1.9 min.", "BoltzTraP2, band interpolation and Boltzmann transport, 5 runs (5 atoms, 8 bands): from 5 s (40 irreducible k-points) to 19 s (1,015 irreducible k-points) on 4 vCPUs (AMD EPYC), summing to 42 s.", "Together these used 35 vCPU-minutes."]}}